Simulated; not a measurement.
{"formula": "Na2CuInF7", "space_group": "Pnma", "property": "orbital make-up of the electronic states", "method": {"name": "r²SCAN+U (U = 3 eV on Cu), with Löwdin's projections of the states", "program": "our DFT code", "known_error": "In our tests on eleven compounds of Cr to Ni, VASP's U, which acts on other orbitals than our DFT code's, gave the d states 1 to 9 points more of the valence edge, in one made the lowest empty state another band's, and moved the d states' centre up by up to 0.4 eV and the anion's p down by up to 0.6 in the five where those were compared, while another choice of orbitals often changes a share by 10 to 60% of itself."}, "notes": ["Our DFT code projects the states on free atoms' orbitals, made orthogonal by Löwdin's method, and our own script averages over energy, so counts and shares are approximate.", "A shell's centre is the mean energy of the middle 80% of its filled states, over all its element's atoms, and its marks are the means around their 10% and 90% points. Its count includes its share of the bonds, so a formally empty shell has one too.", "What a shell has below the lowest energy that is counted, as in the 2s bands of N, O and F, is left out, so its count can be short.", "Energies are from the valence-band top, and states are counted down to −12 eV, or −17 for In 5s. A shell may have gaps between its marks, so its centre is a mean and needn't be a level. Weight in a distant band can pull a mark far out, and the centre too.", "The U lowers the filled states of the shell that it acts on and raises the empty ones, so these figures depend on its size.", "The shares of the highest filled and the lowest empty state are means over any states that are degenerate with them. Those within 0.3 eV can differ, since a flatter band nearby can outweigh that state.", "The rest of the states lies in shells that aren't named, such as most elements' outer s, or in no orbital, as between the atoms. Most metals' empty p shells aren't projected on, so their neighbours' counts and shares take in part of that weight.", "These states are calculated without spin–orbit coupling, which would split In 5p.", "The remaining notes are on the crystal's structure and ground state.", "In our tests on five chlorides and bromides, the gap in r²SCAN with a U was up to 1.5 eV too narrow. We have tested no fluoride, whose gap may be several eV too narrow.", "r²SCAN+U can choose the wrong magnetic order, or give one to a crystal that really has none."], "caution": "The crystal's structure or ground state is in some doubt; see the notes after the results.", "structure": {"cell": {"a": 10.279, "b": 7.289, "c": 7.543}, "sites": [["Na", "4a", 0, 0, 0], ["Na", "4c", 0.2381, 0.25, 0.2774], ["Cu", "4b", 0, 0, 0.5], ["In", "4c", 0.2228, 0.25, 0.7509], ["F", "4c", 0.0769, 0.25, 0.5084], ["F", "4c", 0.1403, 0.25, 0.0048], ["F", "4c", 0.3465, 0.25, 0.5366], ["F", "8d", 0.1238, -0.005, 0.7329], ["F", "8d", 0.1369, 0.5521, 0.3419]], "relaxed_in": "r²SCAN+U (U = 3 eV on Cu)", "starting_structure": "a calculated one from the Materials Project"}, "values": {"filled_shells": {"Cu 3d": {"electrons_per_atom": 9.1, "centre_eV": -2.88, "lower_mark_eV": -5.3, "upper_mark_eV": -0.8}, "In 5s": {"electrons_per_atom": 0.4, "centre_eV": -5.37, "lower_mark_eV": -6.2, "upper_mark_eV": -3.6}, "In 5p": {"electrons_per_atom": 0.5, "centre_eV": -3.77, "lower_mark_eV": -5.0, "upper_mark_eV": -2.3}, "F 2p": {"electrons_per_atom": 5.7, "centre_eV": -2.76, "lower_mark_eV": -4.8, "upper_mark_eV": -1.6}}, "shares_within_0.3_eV_of_the_valence_band_top_percent": {"Cu 3d": 55, "F 2p": 43, "the rest": 2}, "shares_within_0.3_eV_of_the_conduction_band_bottom_percent": {"Cu 3d": 79, "F 2p": 17, "In 5s": 1, "the rest": 3}, "shares_of_the_highest_filled_state_percent": {"Cu 3d": 53, "F 2p": 45, "the rest": 2}, "shares_of_the_lowest_empty_state_percent": {"Cu 3d": 80, "F 2p": 15, "In 5s": 1, "the rest": 4}}, "ground_state": {"method": "r²SCAN+U", "program": "our DFT code", "energy_above_hull_meV_per_atom": 0, "magnetic_order": "antiferromagnetic"}, "notes_on_the_results": {"notes": ["The remaining notes are on the crystal's structure and ground state.", "The crystal's relaxation moved far from the starting structure.", "The electrons with a U may settle in several states, and this is the lowest that a search found in this cell."]}, "run_times": {"this_property": ["Our DFT code, r²SCAN+U single point with density of states (44 atoms, 48 k-points, 384-point k-mesh for the density of states, spin-polarised): 5.6 min on 16 vCPUs (AMD EPYC)."]}}